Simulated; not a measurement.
{"material": "amorphous Dy₀.₇Hf₀.₃O₁.₆₅ on 4H-SiC", "family": "amorphous insulators on GaN and silicon carbide", "design": {"channel": "4H-SiC", "host": "Dy", "guest": "Hf", "share": 0.3, "nitrogen": 0}, "what": "one periodic stack of amorphous Dy₀.₇Hf₀.₃O₁.₆₅ and 4H-SiC(0001), with two interfaces", "formula": "Dy24Hf10C120H24O68Si120", "method": "Quenched from the melt with the learned potential PET-MAD, and partly relaxed in r²SCAN (our DFT code) with the channel's inner planes held. The barriers use this stack's line-up, HSE06 edges for the channel, and dielectric-dependent PBE0 edges for the vibrating glass. The channel is two mirrored halves, whose backs are capped with hydrogen and face each other across a gap.", "check_against_measurements": {"summary": "Barriers for holes were compared with 18 photoemission values from three groups, mostly of simple oxides on GaN. A change of insulator within one group's values was 0.63 eV off, against 1.03 eV for predicting no change, but among the metal oxides alone it was hardly better than predicting no change. Barriers for electrons failed the same check (1.6 eV off, no better than no change), and oxynitrides, the interface's own dipole and the other properties are unchecked.", "properties": {"barrier for holes": {"bar": "missed, with an error in a change of 0.63 eV, where 0.5 was allowed and predicting no change gives 1.03", "least_change_taken_as_resolved": "0.65 eV"}}, "failed": {"barrier for electrons": "an error in a change of 1.63 eV, against a bar of 0.50 and 1.60 for predicting no change"}}, "known_limit": "Against 12 measured cases on GaN and SiC, ten of this method's conduction edges were within about 0.8 eV, as often high as low. MgO's was about 3 eV too low, and that of an oxide of Al and Ti 1.5 eV too high. So a change in the barrier for electrons between insulators was no better than predicting none. Where our DFT code holds a lanthanide's 4f shell in the core, it uses pslibrary's PAW files with an added f projector. That projector was set by agreement with VASP, so a repeat in VASP isn't wholly independent.", "caveats": ["The learned potential treated Dy as Y. DFT has Dy with its 4f shell in the core, so the edges leave out any 4f levels.", "By our own rule, a cell is partly crystallised if its cations' strongest Bragg peak is over half a perfect crystal's. Glassy ones have 0.15 to 0.4 of it, and some lie between.", "The hybrid's gaps of these glasses can miss those of real films by about 2 eV either way. Silica's is 9.9 eV against a measured 8.9 (Afanas'ev and Stesmans, 2000), and MgO's barriers on GaN are 2.3 eV for holes and 0.1 for electrons, against a measured 1.2 and 2.8 (Supardan and colleagues, 2019)."], "quench_ps": 13.8, "partly_crystallised": false, "strongest_bragg_peak_of_the_cations": 0.331, "barriers_ev": {"electrons": 0.115, "holes": 2.618}, "r2scan_gap_at_one_k_point_ev": 2.418, "largest_force_left_ev_angstrom": 0.431, "structure_from_learned_potential": {"lattice_angstrom": [[9.228, 5.328, 0.0], [-9.228, 5.328, 0.0], [0.0, 0.0, 44.855]], "sites_fractional": [["Si", 0.0049, 0.5041, 0.612], ["Si", 0.1709, 0.8351, 0.6098], ["Si", 0.0055, 1.0, 0.6093], ["Si", 0.167, 0.333, 0.6098], ["Si", 0.335, 0.6603, 0.6101], ["Si", 0.3338, 0.1707, 0.6102], ["Si", 0.5031, 0.5031, 0.612], ["Si", 0.6692, 0.8362, 0.6135], ["Si", 0.4981, 0.9996, 0.6113], ["Si", 0.6667, 0.3337, 0.6118], ["Si", 0.8378, 0.6705, 0.6144], ["Si", 0.8354, 0.1726, 0.6106], ["C", 0.171, 0.6681, 0.5969], ["C", 0.3346, 0.0027, 0.5964], ["C", 0.1672, 0.1678, 0.5957], ["C", 0.3356, 0.497, 0.5961], ["C", 0.5014, 0.8331, 0.598], ["C", 0.5029, 0.3371, 0.5973], ["C", 0.6708, 0.6699, 0.5987], ["C", 0.836, 0.0025, 0.5982], ["C", 0.6658, 0.1666, 0.5973], ["C", 0.8352, 0.5026, 0.5987], ["C", 0.0016, 0.8315, 0.5969], ["C", 0.0024, 0.3371, 0.5965], ["Si", 0.1672, 0.6667, 0.5549], ["Si", 0.3336, 0.0004, 0.5547], ["Si", 0.1667, 0.1669, 0.5543], ["Si", 0.3339, 0.4993, 0.5545], ["Si", 0.5005, 0.8333, 0.5554], ["Si", 0.5008, 0.3344, 0.5551], ["Si", 0.6676, 0.6671, 0.5559], ["Si", 0.8333, 0.0002, 0.5554], ["Si", 0.6663, 0.1667, 0.5551], ["Si", 0.8334, 0.5008, 0.5559], ["Si", 0.9996, 0.8322, 0.5549], ["Si", 0.0002, 0.3342, 0.5548], ["C", 0.1667, 0.5, 0.5409], ["C", 0.3333, 0.8333, 0.5409], ["C", 0.1667, 1.0, 0.5409], ["C", 0.3333, 0.3333, 0.5409], ["C", 0.5, 0.6667, 0.5409], ["C", 0.5, 0.1667, 0.5409], ["C", 0.6667, 0.5, 0.5409], ["C", 0.8333, 0.8333, 0.5409], ["C", 0.6667, 1.0, 0.5409], ["C", 0.8333, 0.3333, 0.5409], ["C", 0.0, 0.6667, 0.5409], ["C", 0.0, 0.1667, 0.5409], ["Si", 0.1667, 0.5, 0.4987], ["Si", 0.3333, 0.8333, 0.4987], ["Si", 0.1667, 1.0, 0.4987], ["Si", 0.3333, 0.3333, 0.4987], ["Si", 0.5, 0.6667, 0.4987], ["Si", 0.5, 0.1667, 0.4987], ["Si", 0.6667, 0.5, 0.4987], ["Si", 0.8333, 0.8333, 0.4987], ["Si", 0.6667, 1.0, 0.4987], ["Si", 0.8333, 0.3333, 0.4987], ["Si", 0.0, 0.6667, 0.4987], ["Si", 0.0, 0.1667, 0.4987], ["C", 0.1667, 0.6667, 0.4846], ["C", 0.3333, 0.0, 0.4846], ["C", 0.1667, 0.1667, 0.4846], ["C", 0.3333, 0.5, 0.4846], ["C", 0.5, 0.8333, 0.4846], ["C", 0.5, 0.3333, 0.4846], ["C", 0.6667, 0.6667, 0.4846], ["C", 0.8333, 0.0, 0.4846], ["C", 0.6667, 0.1667, 0.4846], ["C", 0.8333, 0.5, 0.4846], ["C", 0.0, 0.8333, 0.4846], ["C", 0.0, 0.3333, 0.4846], ["Si", 0.1667, 0.6667, 0.4425], ["Si", 0.3333, 0.0, 0.4425], ["Si", 0.1667, 0.1667, 0.4425], ["Si", 0.3333, 0.5, 0.4425], ["Si", 0.5, 0.8333, 0.4425], ["Si", 0.5, 0.3333, 0.4425], ["Si", 0.6667, 0.6667, 0.4425], ["Si", 0.8333, 0.0, 0.4425], ["Si", 0.6667, 0.1667, 0.4425], ["Si", 0.8333, 0.5, 0.4425], ["Si", 0.0, 0.8333, 0.4425], ["Si", 0.0, 0.3333, 0.4425], ["C", 1.0, 0.5, 0.4286], ["C", 0.1667, 0.8333, 0.4286], ["C", 0.0, 0.0, 0.4286], ["C", 0.1667, 0.3333, 0.4286], ["C", 0.3333, 0.6667, 0.4286], ["C", 0.3333, 0.1667, 0.4286], ["C", 0.5, 0.5, 0.4286], ["C", 0.6667, 0.8333, 0.4286], ["C", 0.5, 1.0, 0.4286], ["C", 0.6667, 0.3333, 0.4286], ["C", 0.8333, 0.6667, 0.4286], ["C", 0.8333, 0.1667, 0.4286], ["Si", 1.0, 0.5, 0.3864], ["Si", 0.1667, 0.8333, 0.3864], ["Si", 0.0, 0.0, 0.3864], ["Si", 0.1667, 0.3333, 0.3864], ["Si", 0.3333, 0.6667, 0.3864], ["Si", 0.3333, 0.1667, 0.3864], ["Si", 0.5, 0.5, 0.3864], ["Si", 0.6667, 0.8333, 0.3864], ["Si", 0.5, 1.0, 0.3864], ["Si", 0.6667, 0.3333, 0.3864], ["Si", 0.8333, 0.6667, 0.3864], ["Si", 0.8333, 0.1667, 0.3864], ["C", 0.1667, 0.6667, 0.3724], ["C", 0.3333, 0.0, 0.3724], ["C", 0.1667, 0.1667, 0.3724], ["C", 0.3333, 0.5, 0.3724], ["C", 0.5, 0.8333, 0.3724], ["C", 0.5, 0.3333, 0.3724], ["C", 0.6667, 0.6667, 0.3724], ["C", 0.8333, 0.0, 0.3724], ["C", 0.6667, 0.1667, 0.3724], ["C", 0.8333, 0.5, 0.3724], ["C", 0.0, 0.8333, 0.3724], ["C", 0.0, 0.3333, 0.3724], ["H", 0.1667, 0.6667, 0.3485], ["H", 0.3333, 0.0, 0.3485], ["H", 0.1667, 0.1667, 0.3485], ["H", 0.3333, 0.5, 0.3485], ["H", 0.5, 0.8333, 0.3485], ["H", 0.5, 0.3333, 0.3485], ["H", 0.6667, 0.6667, 0.3485], ["H", 0.8333, 0.0, 0.3485], ["H", 0.6667, 0.1667, 0.3485], ["H", 0.8333, 0.5, 0.3485], ["H", 0.0, 0.8333, 0.3485], ["H", 0.0, 0.3333, 0.3485], ["Si", 0.0017, 0.5027, 0.9989], ["Si", 0.1655, 0.8374, 0.999], ["Si", 0.9986, 0.0055, 0.9989], ["Si", 0.1736, 0.3371, 0.0], ["Si", 0.3336, 0.6674, 1.0], ["Si", 0.3341, 0.1728, 0.9994], ["Si", 0.5022, 0.505, 0.0001], ["Si", 0.6645, 0.8404, 0.9999], ["Si", 0.4941, 0.9982, 0.001], ["Si", 0.6664, 0.3344, 0.9995], ["Si", 0.8316, 0.6748, 0.9998], ["Si", 0.8322, 0.1683, 0.0002], ["C", 0.1655, 0.6696, 0.0131], ["C", 0.3304, 0.0034, 0.0138], ["C", 0.167, 0.1692, 0.014], ["C", 0.3354, 0.5025, 0.0145], ["C", 0.4973, 0.8347, 0.0148], ["C", 0.5019, 0.3369, 0.0135], ["C", 0.6663, 0.6721, 0.014], ["C", 0.8334, 0.0038, 0.0141], ["C", 0.6645, 0.1675, 0.0138], ["C", 0.8338, 0.5042, 0.0124], ["C", 0.9997, 0.8377, 0.0132], ["C", 0.0027, 0.3364, 0.0128], ["Si", 0.1663, 0.6672, 0.0557], ["Si", 0.3324, 0.0005, 0.056], ["Si", 0.1666, 0.1669, 0.056], ["Si", 0.3338, 0.5003, 0.0563], ["Si", 0.4995, 0.8334, 0.0564], ["Si", 0.5003, 0.3337, 0.0559], ["Si", 0.6666, 0.6677, 0.056], ["Si", 0.8335, 0.0007, 0.056], ["Si", 0.6661, 0.1666, 0.056], ["Si", 0.8335, 0.5009, 0.0556], ["Si", 0.0001, 0.8342, 0.0557], ["Si", 0.0008, 0.334, 0.0557], ["C", 0.1667, 0.5, 0.07], ["C", 0.3333, 0.8333, 0.07], ["C", 0.1667, 1.0, 0.07], ["C", 0.3333, 0.3333, 0.07], ["C", 0.5, 0.6667, 0.07], ["C", 0.5, 0.1667, 0.07], ["C", 0.6667, 0.5, 0.07], ["C", 0.8333, 0.8333, 0.07], ["C", 0.6667, 1.0, 0.07], ["C", 0.8333, 0.3333, 0.07], ["C", 0.0, 0.6667, 0.07], ["C", 0.0, 0.1667, 0.07], ["Si", 0.1667, 0.5, 0.1123], ["Si", 0.3333, 0.8333, 0.1123], ["Si", 0.1667, 1.0, 0.1123], ["Si", 0.3333, 0.3333, 0.1123], ["Si", 0.5, 0.6667, 0.1123], ["Si", 0.5, 0.1667, 0.1123], ["Si", 0.6667, 0.5, 0.1123], ["Si", 0.8333, 0.8333, 0.1123], ["Si", 0.6667, 1.0, 0.1123], ["Si", 0.8333, 0.3333, 0.1123], ["Si", 0.0, 0.6667, 0.1123], ["Si", 0.0, 0.1667, 0.1123], ["C", 0.1667, 0.6667, 0.1263], ["C", 0.3333, 0.0, 0.1263], ["C", 0.1667, 0.1667, 0.1263], ["C", 0.3333, 0.5, 0.1263], ["C", 0.5, 0.8333, 0.1263], ["C", 0.5, 0.3333, 0.1263], ["C", 0.6667, 0.6667, 0.1263], ["C", 0.8333, 0.0, 0.1263], ["C", 0.6667, 0.1667, 0.1263], ["C", 0.8333, 0.5, 0.1263], ["C", 0.0, 0.8333, 0.1263], ["C", 0.0, 0.3333, 0.1263], ["Si", 0.1667, 0.6667, 0.1684], ["Si", 0.3333, 0.0, 0.1684], ["Si", 0.1667, 0.1667, 0.1684], ["Si", 0.3333, 0.5, 0.1684], ["Si", 0.5, 0.8333, 0.1684], ["Si", 0.5, 0.3333, 0.1684], ["Si", 0.6667, 0.6667, 0.1684], ["Si", 0.8333, 0.0, 0.1684], ["Si", 0.6667, 0.1667, 0.1684], ["Si", 0.8333, 0.5, 0.1684], ["Si", 0.0, 0.8333, 0.1684], ["Si", 0.0, 0.3333, 0.1684], ["C", 1.0, 0.5, 0.1823], ["C", 0.1667, 0.8333, 0.1823], ["C", 0.0, 0.0, 0.1823], ["C", 0.1667, 0.3333, 0.1823], ["C", 0.3333, 0.6667, 0.1823], ["C", 0.3333, 0.1667, 0.1823], ["C", 0.5, 0.5, 0.1823], ["C", 0.6667, 0.8333, 0.1823], ["C", 0.5, 1.0, 0.1823], ["C", 0.6667, 0.3333, 0.1823], ["C", 0.8333, 0.6667, 0.1823], ["C", 0.8333, 0.1667, 0.1823], ["Si", 1.0, 0.5, 0.2245], ["Si", 0.1667, 0.8333, 0.2245], ["Si", 0.0, 0.0, 0.2245], ["Si", 0.1667, 0.3333, 0.2245], ["Si", 0.3333, 0.6667, 0.2245], ["Si", 0.3333, 0.1667, 0.2245], ["Si", 0.5, 0.5, 0.2245], ["Si", 0.6667, 0.8333, 0.2245], ["Si", 0.5, 1.0, 0.2245], ["Si", 0.6667, 0.3333, 0.2245], ["Si", 0.8333, 0.6667, 0.2245], ["Si", 0.8333, 0.1667, 0.2245], ["C", 0.1667, 0.6667, 0.2386], ["C", 0.3333, 0.0, 0.2386], ["C", 0.1667, 0.1667, 0.2386], ["C", 0.3333, 0.5, 0.2386], ["C", 0.5, 0.8333, 0.2386], ["C", 0.5, 0.3333, 0.2386], ["C", 0.6667, 0.6667, 0.2386], ["C", 0.8333, 0.0, 0.2386], ["C", 0.6667, 0.1667, 0.2386], ["C", 0.8333, 0.5, 0.2386], ["C", 0.0, 0.8333, 0.2386], ["C", 0.0, 0.3333, 0.2386], ["H", 0.1667, 0.6667, 0.2625], ["H", 0.3333, 0.0, 0.2625], ["H", 0.1667, 0.1667, 0.2625], ["H", 0.3333, 0.5, 0.2625], ["H", 0.5, 0.8333, 0.2625], ["H", 0.5, 0.3333, 0.2625], ["H", 0.6667, 0.6667, 0.2625], ["H", 0.8333, 0.0, 0.2625], ["H", 0.6667, 0.1667, 0.2625], ["H", 0.8333, 0.5, 0.2625], ["H", 0.0, 0.8333, 0.2625], ["H", 0.0, 0.3333, 0.2625], ["Hf", 0.326, 0.4648, 0.677], ["O", 0.331, 0.6348, 0.6464], ["Dy", 0.8352, 0.1339, 0.8045], ["O", 0.2974, 0.4671, 0.8419], ["O", 0.2411, 0.0421, 0.701], ["O", 0.1719, 0.3422, 0.9039], ["Dy", 0.0875, 0.7169, 0.8708], ["O", 0.8263, 0.1932, 0.9029], ["O", 0.6611, 0.3234, 0.6484], ["O", 0.4551, 0.9716, 0.7086], ["Dy", 0.8478, 0.3688, 0.6781], ["Hf", 0.6775, 0.0597, 0.8716], ["O", 0.7223, 0.2359, 0.7786], ["O", 0.8286, 0.1743, 0.9637], ["Dy", 0.6416, 0.1389, 0.9352], ["Dy", 0.6918, 0.7069, 0.6832], ["O", 0.056, 0.866, 0.7602], ["O", 0.4492, 0.5839, 0.9101], ["O", 0.6659, 0.6061, 0.849], ["Hf", 0.0153, 0.656, 0.7415], ["O", 0.5226, 0.316, 0.8368], ["Dy", 0.4936, 0.5053, 0.8169], ["O", 0.2181, 0.9194, 0.8956], ["Dy", 0.6593, 0.1118, 0.7354], ["O", 0.4736, 0.1881, 0.7524], ["O", 0.4812, 0.993, 0.6479], ["Dy", 0.4259, 0.6951, 0.7476], ["O", 0.0017, 0.0117, 0.9627], ["O", 0.4984, 0.9236, 0.7649], ["O", 0.3296, 0.6621, 0.9642], ["Dy", 0.1866, 0.5317, 0.8043], ["O", 0.1568, 0.3036, 0.7032], ["O", 0.8581, 0.0627, 0.8524], ["O", 0.9751, 0.8075, 0.8431], ["O", 0.5883, 0.8398, 0.8503], ["O", 0.2109, 0.4433, 0.7626], ["O", 0.121, 0.7578, 0.7057], ["Hf", 0.0455, 0.3203, 0.7366], ["O", 0.8781, 0.5265, 0.8864], ["O", 0.8109, 0.8324, 0.8944], ["Dy", 0.3782, 0.6556, 0.873], ["O", 0.8664, 0.9246, 0.8018], ["O", 0.1757, 0.8366, 0.6468], ["O", 0.6728, 0.8384, 0.65], ["O", 0.4922, 0.4661, 0.7073], ["O", 0.8436, 0.1909, 0.6469], ["Dy", 0.4482, 0.8728, 0.8121], ["O", 0.6738, 0.3315, 0.9622], ["O", 0.1905, 0.7016, 0.7671], ["O", 0.8573, 0.1964, 0.7059], ["O", 0.3306, 0.2195, 0.905], ["Hf", 0.6725, 0.4352, 0.8732], ["O", 0.0113, 0.5096, 0.6481], ["Dy", 0.1004, 0.258, 0.8588], ["Hf", 0.076, 0.8941, 0.6788], ["O", 0.3339, 0.1851, 0.9627], ["O", 0.1905, 0.3421, 0.9629], ["O", 0.3356, 0.6216, 0.7027], ["Dy", 0.4665, 0.157, 0.6771], ["O", 0.979, 0.4626, 0.7274], ["O", 0.9133, 0.1276, 0.7581], ["Dy", 0.0113, 0.3228, 0.9346], ["O", 0.799, 0.5989, 0.7352], ["Dy", 0.3233, 0.8058, 0.9334], ["Hf", 0.7959, 0.8334, 0.8517], ["Hf", 0.6007, 0.4152, 0.7361], ["O", 0.0237, 0.9986, 0.6459], ["O", 0.4384, 0.6632, 0.7961], ["O", 0.5681, 0.4208, 0.781], ["O", 0.6153, 0.0954, 0.8295], ["Dy", 0.3609, 0.1187, 0.8679], ["O", 0.8241, 0.6817, 0.9626], ["O", 0.346, 0.0254, 0.8033], ["O", 0.1697, 0.8462, 0.9617], ["O", 0.6281, 0.4796, 0.912], ["O", 0.2468, 0.7214, 0.8372], ["O", 0.6552, 0.298, 0.7092], ["O", 0.1664, 0.3291, 0.6467], ["Dy", 0.0931, 0.9544, 0.8087], ["O", 0.5002, 0.5127, 0.6492], ["O", 0.1877, 0.1294, 0.8416], ["O", 0.9959, 0.4949, 0.9614], ["Dy", 0.8589, 0.8923, 0.7503], ["O", 0.8484, 0.6883, 0.6516], ["Hf", 0.3569, 0.3883, 0.9302], ["Dy", 0.8306, 0.5212, 0.937], ["Dy", 0.3047, 0.9633, 0.7451], ["O", 0.6607, 0.8507, 0.9642], ["O", 0.2033, 0.6443, 0.8992], ["Dy", 0.3271, 0.794, 0.6761], ["O", 0.5044, 0.5077, 0.9636], ["O", 0.4797, 0.9893, 0.9645], ["O", 0.0101, 0.3288, 0.8212], ["O", 0.3315, 0.1781, 0.646], ["O", 0.6024, 0.2173, 0.8844], ["O", 0.6459, 0.778, 0.7308], ["Dy", 0.1652, 0.0215, 0.9344], ["Dy", 0.9765, 0.1369, 0.6743], ["O", 0.5262, 0.9377, 0.9027], ["Hf", 0.5425, 0.2187, 0.7971], ["Dy", 0.6634, 0.7139, 0.9315], ["O", 0.9135, 0.9054, 0.7004]]}, "structure_after_r2scan": {"lattice_angstrom": [[9.228, 5.328, 0.0], [-9.228, 5.328, 0.0], [0.0, 0.0, 44.855]], "sites_fractional": [["Si", 0.0023, 0.5017, 0.6125], ["Si", 0.1683, 0.8314, 0.6094], ["Si", 0.0066, 0.998, 0.6091], ["Si", 0.1625, 0.3306, 0.6099], ["Si", 0.3347, 0.661, 0.61], ["Si", 0.3318, 0.1725, 0.6106], ["Si", 0.4989, 0.501, 0.6123], ["Si", 0.6708, 0.8387, 0.6131], ["Si", 0.4945, 0.9963, 0.6127], ["Si", 0.6638, 0.3313, 0.6121], ["Si", 0.8357, 0.6676, 0.6135], ["Si", 0.8327, 0.1716, 0.6099], ["C", 0.1688, 0.6656, 0.5968], ["C", 0.3327, 0.0026, 0.5974], ["C", 0.1659, 0.1669, 0.5957], ["C", 0.3327, 0.4953, 0.5964], ["C", 0.5018, 0.8337, 0.5982], ["C", 0.5015, 0.3366, 0.5974], ["C", 0.6682, 0.6688, 0.5993], ["C", 0.8374, 0.0029, 0.5981], ["C", 0.662, 0.1639, 0.5975], ["C", 0.8328, 0.5, 0.5989], ["C", 0.9998, 0.8291, 0.5965], ["C", 0.9996, 0.3358, 0.5964], ["Si", 0.1667, 0.6659, 0.5549], ["Si", 0.3336, 0.0007, 0.5551], ["Si", 0.1666, 0.1668, 0.5543], ["Si", 0.3332, 0.4987, 0.5547], ["Si", 0.5006, 0.8338, 0.5555], ["Si", 0.5005, 0.3344, 0.5552], ["Si", 0.6669, 0.6667, 0.5559], ["Si", 0.8339, 0.0004, 0.5552], ["Si", 0.6651, 0.1658, 0.5552], ["Si", 0.833, 0.5002, 0.5559], ["Si", 0.9994, 0.8318, 0.5546], ["Si", 0.0001, 0.3342, 0.5548], ["C", 0.1667, 0.5, 0.5409], ["C", 0.3333, 0.8333, 0.5409], ["C", 0.1667, 1.0, 0.5409], ["C", 0.3333, 0.3333, 0.5409], ["C", 0.5, 0.6667, 0.5409], ["C", 0.5, 0.1667, 0.5409], ["C", 0.6667, 0.5, 0.5409], ["C", 0.8333, 0.8333, 0.5409], ["C", 0.6667, 1.0, 0.5409], ["C", 0.8333, 0.3333, 0.5409], ["C", 0.0, 0.6667, 0.5409], ["C", 0.0, 0.1667, 0.5409], ["Si", 0.1667, 0.5, 0.4987], ["Si", 0.3333, 0.8333, 0.4987], ["Si", 0.1667, 1.0, 0.4987], ["Si", 0.3333, 0.3333, 0.4987], ["Si", 0.5, 0.6667, 0.4987], ["Si", 0.5, 0.1667, 0.4987], ["Si", 0.6667, 0.5, 0.4987], ["Si", 0.8333, 0.8333, 0.4987], ["Si", 0.6667, 1.0, 0.4987], ["Si", 0.8333, 0.3333, 0.4987], ["Si", 0.0, 0.6667, 0.4987], ["Si", 0.0, 0.1667, 0.4987], ["C", 0.1667, 0.6667, 0.4846], ["C", 0.3333, 0.0, 0.4846], ["C", 0.1667, 0.1667, 0.4846], ["C", 0.3333, 0.5, 0.4846], ["C", 0.5, 0.8333, 0.4846], ["C", 0.5, 0.3333, 0.4846], ["C", 0.6667, 0.6667, 0.4846], ["C", 0.8333, 0.0, 0.4846], ["C", 0.6667, 0.1667, 0.4846], ["C", 0.8333, 0.5, 0.4846], ["C", 0.0, 0.8333, 0.4846], ["C", 0.0, 0.3333, 0.4846], ["Si", 0.1667, 0.6667, 0.4425], ["Si", 0.3333, 0.0, 0.4425], ["Si", 0.1667, 0.1667, 0.4425], ["Si", 0.3333, 0.5, 0.4425], ["Si", 0.5, 0.8333, 0.4425], ["Si", 0.5, 0.3333, 0.4425], ["Si", 0.6667, 0.6667, 0.4425], ["Si", 0.8333, 0.0, 0.4425], ["Si", 0.6667, 0.1667, 0.4425], ["Si", 0.8333, 0.5, 0.4425], ["Si", 0.0, 0.8333, 0.4425], ["Si", 0.0, 0.3333, 0.4425], ["C", 1.0, 0.5, 0.4286], ["C", 0.1667, 0.8333, 0.4286], ["C", 0.0, 0.0, 0.4286], ["C", 0.1667, 0.3333, 0.4286], ["C", 0.3333, 0.6667, 0.4286], ["C", 0.3333, 0.1667, 0.4286], ["C", 0.5, 0.5, 0.4286], ["C", 0.6667, 0.8333, 0.4286], ["C", 0.5, 1.0, 0.4286], ["C", 0.6667, 0.3333, 0.4286], ["C", 0.8333, 0.6667, 0.4286], ["C", 0.8333, 0.1667, 0.4286], ["Si", 1.0, 0.5, 0.3864], ["Si", 0.1667, 0.8333, 0.3864], ["Si", 0.0, 0.0, 0.3864], ["Si", 0.1667, 0.3333, 0.3864], ["Si", 0.3333, 0.6667, 0.3864], ["Si", 0.3333, 0.1667, 0.3864], ["Si", 0.5, 0.5, 0.3864], ["Si", 0.6667, 0.8333, 0.3864], ["Si", 0.5, 1.0, 0.3864], ["Si", 0.6667, 0.3333, 0.3864], ["Si", 0.8333, 0.6667, 0.3864], ["Si", 0.8333, 0.1667, 0.3864], ["C", 0.1667, 0.6667, 0.3724], ["C", 0.3333, 0.0, 0.3724], ["C", 0.1667, 0.1667, 0.3724], ["C", 0.3333, 0.5, 0.3724], ["C", 0.5, 0.8333, 0.3724], ["C", 0.5, 0.3333, 0.3724], ["C", 0.6667, 0.6667, 0.3724], ["C", 0.8333, 0.0, 0.3724], ["C", 0.6667, 0.1667, 0.3724], ["C", 0.8333, 0.5, 0.3724], ["C", 0.0, 0.8333, 0.3724], ["C", 0.0, 0.3333, 0.3724], ["H", 0.1667, 0.6667, 0.3485], ["H", 0.3333, 0.0, 0.3485], ["H", 0.1667, 0.1667, 0.3485], ["H", 0.3333, 0.5, 0.3485], ["H", 0.5, 0.8333, 0.3485], ["H", 0.5, 0.3333, 0.3485], ["H", 0.6667, 0.6667, 0.3485], ["H", 0.8333, 0.0, 0.3485], ["H", 0.6667, 0.1667, 0.3485], ["H", 0.8333, 0.5, 0.3485], ["H", 0.0, 0.8333, 0.3485], ["H", 0.0, 0.3333, 0.3485], ["Si", 0.9993, 0.5033, 0.9987], ["Si", 0.1655, 0.8341, 0.9993], ["Si", 0.9989, 0.0017, 0.9989], ["Si", 0.1726, 0.3372, 0.9989], ["Si", 0.3336, 0.6655, 0.0002], ["Si", 0.3322, 0.1714, 0.9992], ["Si", 0.5017, 0.5023, 0.0001], ["Si", 0.666, 0.8461, 1.0], ["Si", 0.4895, 0.9946, 0.0008], ["Si", 0.6638, 0.3253, 0.9993], ["Si", 0.8293, 0.6718, 0.9991], ["Si", 0.8445, 0.1733, 0.0007], ["C", 0.1657, 0.6679, 0.0132], ["C", 0.329, 0.003, 0.0139], ["C", 0.1658, 0.1688, 0.0135], ["C", 0.3354, 0.5003, 0.0141], ["C", 0.4966, 0.8338, 0.0149], ["C", 0.5016, 0.334, 0.0133], ["C", 0.6655, 0.6736, 0.0131], ["C", 0.8362, 0.0041, 0.0144], ["C", 0.6668, 0.1619, 0.0132], ["C", 0.8297, 0.5006, 0.0121], ["C", 0.9986, 0.8337, 0.013], ["C", 0.0066, 0.3412, 0.0135], ["Si", 0.1662, 0.6667, 0.0557], ["Si", 0.3321, 0.0005, 0.056], ["Si", 0.1664, 0.1671, 0.0557], ["Si", 0.3334, 0.4996, 0.0561], ["Si", 0.4994, 0.8332, 0.0564], ["Si", 0.5001, 0.3331, 0.0558], ["Si", 0.6664, 0.6682, 0.0557], ["Si", 0.834, 0.0006, 0.0562], ["Si", 0.6665, 0.1652, 0.0558], ["Si", 0.8326, 0.5002, 0.0554], ["Si", 0.9997, 0.8332, 0.0556], ["Si", 0.002, 0.3352, 0.0559], ["C", 0.1667, 0.5, 0.07], ["C", 0.3333, 0.8333, 0.07], ["C", 0.1667, 1.0, 0.07], ["C", 0.3333, 0.3333, 0.07], ["C", 0.5, 0.6667, 0.07], ["C", 0.5, 0.1667, 0.07], ["C", 0.6667, 0.5, 0.07], ["C", 0.8333, 0.8333, 0.07], ["C", 0.6667, 1.0, 0.07], ["C", 0.8333, 0.3333, 0.07], ["C", 0.0, 0.6667, 0.07], ["C", 0.0, 0.1667, 0.07], ["Si", 0.1667, 0.5, 0.1123], ["Si", 0.3333, 0.8333, 0.1123], ["Si", 0.1667, 1.0, 0.1123], ["Si", 0.3333, 0.3333, 0.1123], ["Si", 0.5, 0.6667, 0.1123], ["Si", 0.5, 0.1667, 0.1123], ["Si", 0.6667, 0.5, 0.1123], ["Si", 0.8333, 0.8333, 0.1123], ["Si", 0.6667, 1.0, 0.1123], ["Si", 0.8333, 0.3333, 0.1123], ["Si", 0.0, 0.6667, 0.1123], ["Si", 0.0, 0.1667, 0.1123], ["C", 0.1667, 0.6667, 0.1263], ["C", 0.3333, 0.0, 0.1263], ["C", 0.1667, 0.1667, 0.1263], ["C", 0.3333, 0.5, 0.1263], ["C", 0.5, 0.8333, 0.1263], ["C", 0.5, 0.3333, 0.1263], ["C", 0.6667, 0.6667, 0.1263], ["C", 0.8333, 0.0, 0.1263], ["C", 0.6667, 0.1667, 0.1263], ["C", 0.8333, 0.5, 0.1263], ["C", 0.0, 0.8333, 0.1263], ["C", 0.0, 0.3333, 0.1263], ["Si", 0.1667, 0.6667, 0.1684], ["Si", 0.3333, 0.0, 0.1684], ["Si", 0.1667, 0.1667, 0.1684], ["Si", 0.3333, 0.5, 0.1684], ["Si", 0.5, 0.8333, 0.1684], ["Si", 0.5, 0.3333, 0.1684], ["Si", 0.6667, 0.6667, 0.1684], ["Si", 0.8333, 0.0, 0.1684], ["Si", 0.6667, 0.1667, 0.1684], ["Si", 0.8333, 0.5, 0.1684], ["Si", 0.0, 0.8333, 0.1684], ["Si", 0.0, 0.3333, 0.1684], ["C", 1.0, 0.5, 0.1823], ["C", 0.1667, 0.8333, 0.1823], ["C", 0.0, 0.0, 0.1823], ["C", 0.1667, 0.3333, 0.1823], ["C", 0.3333, 0.6667, 0.1823], ["C", 0.3333, 0.1667, 0.1823], ["C", 0.5, 0.5, 0.1823], ["C", 0.6667, 0.8333, 0.1823], ["C", 0.5, 1.0, 0.1823], ["C", 0.6667, 0.3333, 0.1823], ["C", 0.8333, 0.6667, 0.1823], ["C", 0.8333, 0.1667, 0.1823], ["Si", 1.0, 0.5, 0.2245], ["Si", 0.1667, 0.8333, 0.2245], ["Si", 0.0, 0.0, 0.2245], ["Si", 0.1667, 0.3333, 0.2245], ["Si", 0.3333, 0.6667, 0.2245], ["Si", 0.3333, 0.1667, 0.2245], ["Si", 0.5, 0.5, 0.2245], ["Si", 0.6667, 0.8333, 0.2245], ["Si", 0.5, 1.0, 0.2245], ["Si", 0.6667, 0.3333, 0.2245], ["Si", 0.8333, 0.6667, 0.2245], ["Si", 0.8333, 0.1667, 0.2245], ["C", 0.1667, 0.6667, 0.2386], ["C", 0.3333, 0.0, 0.2386], ["C", 0.1667, 0.1667, 0.2386], ["C", 0.3333, 0.5, 0.2386], ["C", 0.5, 0.8333, 0.2386], ["C", 0.5, 0.3333, 0.2386], ["C", 0.6667, 0.6667, 0.2386], ["C", 0.8333, 0.0, 0.2386], ["C", 0.6667, 0.1667, 0.2386], ["C", 0.8333, 0.5, 0.2386], ["C", 0.0, 0.8333, 0.2386], ["C", 0.0, 0.3333, 0.2386], ["H", 0.1667, 0.6667, 0.2625], ["H", 0.3333, 0.0, 0.2625], ["H", 0.1667, 0.1667, 0.2625], ["H", 0.3333, 0.5, 0.2625], ["H", 0.5, 0.8333, 0.2625], ["H", 0.5, 0.3333, 0.2625], ["H", 0.6667, 0.6667, 0.2625], ["H", 0.8333, 0.0, 0.2625], ["H", 0.6667, 0.1667, 0.2625], ["H", 0.8333, 0.5, 0.2625], ["H", 0.0, 0.8333, 0.2625], ["H", 0.0, 0.3333, 0.2625], ["Hf", 0.305, 0.4141, 0.6786], ["O", 0.3371, 0.6431, 0.6458], ["Dy", 0.791, 0.0781, 0.8036], ["O", 0.2606, 0.4111, 0.8387], ["O", 0.232, 0.9953, 0.699], ["O", 0.1808, 0.3457, 0.8992], ["Dy", 0.0611, 0.6805, 0.8724], ["O", 0.8314, 0.1858, 0.9017], ["O", 0.6536, 0.3178, 0.6488], ["O", 0.4241, 0.8908, 0.7174], ["Dy", 0.836, 0.3477, 0.678], ["Hf", 0.6652, 0.0488, 0.8736], ["O", 0.7019, 0.2097, 0.7802], ["O", 0.8704, 0.1915, 0.9644], ["Dy", 0.6695, 0.091, 0.9416], ["Dy", 0.6701, 0.6888, 0.6795], ["O", 0.0269, 0.826, 0.7601], ["O", 0.4363, 0.5722, 0.9126], ["O", 0.6375, 0.5608, 0.8478], ["Hf", 0.99, 0.6152, 0.7414], ["O", 0.4932, 0.275, 0.8368], ["Dy", 0.4636, 0.4678, 0.8151], ["O", 0.2081, 0.8856, 0.896], ["Dy", 0.6388, 0.0775, 0.7372], ["O", 0.4558, 0.1393, 0.752], ["O", 0.4703, 0.9843, 0.6497], ["Dy", 0.4146, 0.6911, 0.745], ["O", 0.9995, 0.9995, 0.9628], ["O", 0.5444, 0.9032, 0.7727], ["O", 0.3346, 0.6614, 0.9644], ["Dy", 0.1516, 0.4784, 0.8031], ["O", 0.1232, 0.25, 0.7021], ["O", 0.8201, 0.0148, 0.8528], ["O", 0.9445, 0.7612, 0.8439], ["O", 0.5446, 0.7677, 0.849], ["O", 0.1596, 0.3626, 0.7656], ["O", 0.0781, 0.7123, 0.7042], ["Hf", 0.012, 0.2678, 0.7355], ["O", 0.8464, 0.495, 0.8884], ["O", 0.7832, 0.7869, 0.8944], ["Dy", 0.3199, 0.5751, 0.8746], ["O", 0.8363, 0.8782, 0.8023], ["O", 0.1661, 0.8231, 0.6462], ["O", 0.6895, 0.8538, 0.65], ["O", 0.4532, 0.3889, 0.7061], ["O", 0.8331, 0.1849, 0.6462], ["Dy", 0.4219, 0.8198, 0.8144], ["O", 0.6663, 0.3014, 0.9625], ["O", 0.1777, 0.6738, 0.7649], ["O", 0.8266, 0.1599, 0.7053], ["O", 0.3016, 0.1874, 0.9037], ["Hf", 0.6432, 0.3992, 0.8734], ["O", 0.0031, 0.5028, 0.6488], ["Dy", 0.0623, 0.2098, 0.8587], ["Hf", 0.0471, 0.8576, 0.677], ["O", 0.3277, 0.1824, 0.9623], ["O", 0.1892, 0.3447, 0.9613], ["O", 0.3115, 0.5736, 0.702], ["Dy", 0.4508, 0.1483, 0.6763], ["O", 0.9616, 0.4249, 0.7279], ["O", 0.8699, 0.0759, 0.7567], ["Dy", 0.0337, 0.3607, 0.9304], ["O", 0.774, 0.5551, 0.7388], ["Dy", 0.3189, 0.7941, 0.9324], ["Hf", 0.7569, 0.7866, 0.8519], ["Hf", 0.5763, 0.3714, 0.7368], ["O", 0.0255, 0.9884, 0.6457], ["O", 0.3968, 0.6132, 0.7925], ["O", 0.5255, 0.3671, 0.7808], ["O", 0.5827, 0.0505, 0.8309], ["Dy", 0.3335, 0.0847, 0.8669], ["O", 0.8133, 0.6725, 0.9618], ["O", 0.3168, 0.9798, 0.8025], ["O", 0.1714, 0.8382, 0.9622], ["O", 0.5833, 0.4356, 0.9118], ["O", 0.2102, 0.664, 0.84], ["O", 0.6385, 0.2637, 0.7095], ["O", 0.1513, 0.3179, 0.6465], ["Dy", 0.0584, 0.9071, 0.8093], ["O", 0.494, 0.5082, 0.6498], ["O", 0.1511, 0.0808, 0.8424], ["O", 0.9874, 0.5002, 0.9615], ["Dy", 0.825, 0.8451, 0.75], ["O", 0.8468, 0.6847, 0.6512], ["Hf", 0.3595, 0.3694, 0.93], ["Dy", 0.7963, 0.4937, 0.9378], ["Dy", 0.2672, 0.9273, 0.7444], ["O", 0.6661, 0.8761, 0.9637], ["O", 0.1633, 0.5966, 0.9042], ["Dy", 0.2961, 0.761, 0.6773], ["O", 0.5058, 0.5007, 0.9635], ["O", 0.4673, 0.98, 0.9644], ["O", 0.9701, 0.2771, 0.8225], ["O", 0.3297, 0.1932, 0.6466], ["O", 0.5828, 0.1866, 0.8833], ["O", 0.6186, 0.7233, 0.7273], ["Dy", 0.1602, 0.004, 0.9353], ["Dy", 0.9318, 0.091, 0.6727], ["O", 0.5419, 0.9169, 0.906], ["Hf", 0.5139, 0.173, 0.7978], ["Dy", 0.6447, 0.7092, 0.9334], ["O", 0.8921, 0.878, 0.7003]]}, "definitions": "The barrier for holes is the channel's valence edge less the insulator's, and that for electrons is the insulator's conduction edge less the channel's. By our own rule, the glass's valence edge passes over one filled level for every 20 anions, which in oxides usually puts it 0.2 to 0.7 eV under the highest, and with nitrogen can put it further. Its conduction edge passes over up to as many empty levels that are spread over fewer than ten atoms.", "run_times": ["r²SCAN and HSE06 on the channel's crystal in our DFT code (8 atoms): 8 s on 16 vCPUs (Intel Xeon).", "melt, quench and vibrations of the glass with PET-MAD, 6 runs (98 atoms): 1,525 to 2,389 s each on 4 vCPUs (AMD EPYC).", "r²SCAN relaxation of the glass in our DFT code, 6 runs (98 atoms): 122 to 829 s each on 16 vCPUs (AMD EPYC).", "levels of the glass in our DFT code, once with HSE06 and twice with dielectric-dependent PBE0, 6 runs (98 atoms): 315 to 816 s each on 16 vCPUs (AMD EPYC, Intel Xeon).", "melt and quench of the insulator on the channel with PET-MAD, 10 runs (270 atoms): 960 to 3,672 s each on 16 vCPUs (AMD EPYC).", "r²SCAN relaxation of the stack in our DFT code, 10 runs (366 atoms): 210 to 663 s each on 16 vCPUs (AMD EPYC, Intel Xeon)."]}